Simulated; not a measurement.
{"formula": "SrBi4Fe4TiO15", "space_group": "Cm", "property": "effective masses", "method": {"name": "r²SCAN+U without spin–orbit coupling or phonons, as the bare bands' conductivity masses, averaged over each edge's carriers at 300 K", "program": "The DFT code and BoltzTraP2 26.3.1"}, "notes": ["A carrier's mass is the harmonic mean over directions.", "The distance to the next band is the least at one k-point, among the states within 0.1 eV of the edge.", "Spin–orbit coupling on its heavy atoms can change the masses markedly.", "The moments are held in their order, which a real crystal may have lost at 300 K. Another order, even of nearly the same energy, can halve or double a heavy mass.", "The calculated cell is nearly 5 copies of a smaller one. That folds the bands, so the next band can be the same one, brought from another wavevector.", "These masses can depend strongly on the U, and with the same U two codes differed by a quarter in one of our tests. Real carriers in such a crystal may hop as small polarons, which are left out.", "The remaining notes are on the crystal's structure and ground state.", "In our tests on oxides, the gap in r²SCAN with a U missed measured ones by 0.5 eV on average, and was about as often too wide as too narrow.", "With spin–orbit coupling a gap in r²SCAN+U is usually too narrow, so it needn't be nearer the real one than the gap without.", "r²SCAN+U can choose the wrong magnetic order, or give one to a crystal that really has none."], "caution": "Some of these results are doubtful; see the notes after them.", "structure": {"cell": {"a": 5.363, "b": 26.678, "c": 4.736, "beta": 92.77}, "sites": [["Sr", "2a", 0.0071, 0, -0.0858], ["Bi", "4b", 0.0333, 0.3996, 0.8565], ["Bi", "4b", 0.0328, 0.2009, 0.8597], ["Fe", "4b", -0.0173, 0.0988, 0.4375], ["Fe", "4b", 0.4782, 0.1998, 0.4329], ["Ti", "2a", 0.4802, 0, 0.441], ["O", "2a", 0.4925, 0, 0.0679], ["O", "4b", 0.2194, 0.152, 0.5638], ["O", "4b", 0.2226, 0.3514, 0.5663], ["O", "4b", 0.2288, 0.2502, 0.569], ["O", "4b", 0.2284, 0.4501, 0.5747], ["O", "4b", 0.2425, 0.05, 0.5405], ["O", "4b", 0.4342, 0.4023, 0.0481], ["O", "4b", 0.4435, 0.2011, 0.0427]], "relaxed_in": "r²SCAN+U (U = 2.5 eV on Fe and 1.4 eV on Ti)", "starting_structure": "a calculated one from the Materials Project"}, "values": {"electron_mass_mₑ": 4.1, "electron_masses_by_direction_mₑ": {"along a": 2.3, "normal to the ab plane": 4.5, "along b": 15}, "electron_density_of_states_mass_mₑ": 3.6, "effective_density_of_conduction_states_at_300_K_per_cm3": 1.7e+20, "distance_to_the_next_conduction_band_of_its_spin_eV": 0.01, "hole_mass_mₑ": 2.0, "hole_masses_by_direction_mₑ": {"at 4° from the normal to the bc plane": 0.88, "at 4° from c": 3.9, "along b": 11}, "hole_density_of_states_mass_mₑ": 2.7, "effective_density_of_valence_states_at_300_K_per_cm3": 1.1e+20, "distance_to_the_next_valence_band_of_its_spin_eV": 0.12}, "ground_state": {"method": "r²SCAN+U", "program": "dft", "energy_above_hull_meV_per_atom": 23, "magnetic_order": "antiferromagnetic"}, "notes_on_the_results": {"notes": ["The remaining notes are on the crystal's structure and ground state.", "The crystal's relaxation moved far from the starting structure."], "on_the_method": {"known_error": "We have no test on magnets or on bands as narrow as its electrons', whose masses depend strongly on the functional and the U, and whose real carriers often hop as small polarons."}}, "run_times": {"this_property": ["r²SCAN+U single point with band energies, 6 runs (25 atoms, 120 k-points, spin-polarised): from 51 s (bands at 1 k-point) to 4.5 min (bands at 320 k-points) on 16 vCPUs (AMD EPYC), summing to 17 min.", "BoltzTraP2, band interpolation and Boltzmann transport (25 atoms, 24 bands, 596 irreducible k-points): 12 s on 4 vCPUs (Intel Xeon).", "Together these used 4.5 vCPU-hours."]}}